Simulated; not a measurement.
{"formula": "Ni2InGeO6", "space_group": "P1", "property": "relaxed structure and formation energy", "method": {"name": "r²SCAN+U (U = 2.4 eV on Ni)", "program": "dft", "known_error": "On oxides and halides with a U in our tests, it missed measured formation enthalpies by 0.03 eV per atom and volumes by 1% on average. Its competing phases and elements may have used any of our builds. Put on one zero, their energies agreed within 0.13 meV per atom in nine of ten, but about one magnetic run in fifty ended in another state."}, "notes": ["A learned potential took the relaxation's first steps, and DFT finished it. No distortion of lower symmetry was looked for, except any that an order of spins or orbitals brings, so the crystal may be unstable against one.", "The hull is built from a list of measured and predicted phases of these elements, in the same method. Most of those were relaxed by a learned potential and then loosely by DFT, which in a few left the potential's cell as it was.", "The energies of the metals with a U, and of O₂, F₂ and Cl₂, each have a shift that is fitted to measured formation enthalpies.", "A label such as Ni1 counts that element's sites, in the structure's order.", "Our list of phases has no other structure of this formula, so none was compared.", "Its gap is called direct or indirect in the zone of the magnetic cell, which is twice as large as the crystal's primitive cell and folds its bands.", "In our tests on oxides of divalent Mn or Ni, the gap in r²SCAN with a U was mostly too narrow, by up to 1.8 eV.", "r²SCAN+U can choose the wrong magnetic order, or give one to a crystal that really has none."], "caution": "Some of these results are doubtful; see the notes after them.", "values": {"formation_energy_eV_per_atom": -1.52, "energy_above_hull_meV_per_atom": 76, "band_gap_eV": 0.71, "gap_is_direct": false, "least_direct_gap_eV": 0.78, "density_g_per_cm3": 6.53, "volume_Å3_per_atom": 10.19, "magnetic_order": "antiferromagnetic", "kind_of_order_is_decided_in_this_method": true, "net_moment_μB_per_formula_unit": 0.0, "dimensions_of_bonding": 3, "is_polar": true, "nearest_neighbours_Å": {"Ge–O": 1.84, "Ni–O": 1.89, "In–O": 2.07}, "neighbours": {"Ni1": "6 O at 1.89 to 2.12 Å [NiO₆ octahedron, uneven bonds, angles 80 to 99°]", "Ni2": "6 O at 2.01 to 2.14 Å [NiO₆ octahedron, angles 73 to 101°]", "In": "6 O at 2.07 to 2.33 Å [InO₆ octahedron, uneven bonds, angles 72 to 107°]", "Ge": "6 O at 1.84 to 2.00 Å [GeO₆ octahedron, angles 81 to 101°]", "O1, O2, O3 and O5": "1 Ge at 1.84 to 2.00 Å, 2 Ni at 1.91 to 2.12 Å and 1 In at 2.09 to 2.33 Å", "O4": "1 Ge at 1.90 Å, 2 Ni at 2.04 and 2.09 Å and 1 In at 2.07 Å", "O6": "2 Ni at 1.89 and 2.14 Å, 1 Ge at 1.95 Å and 1 In at 2.10 Å"}, "shortest_distances_of_other_pairs_Å": {"Ni–Ge": 2.8, "Ni–In": 2.83, "In–Ge": 3.55, "Ni–Ni": 3.56}, "lowest_mixture_of_other_formulas": [{"formula": "Ni2GeO4", "space_group": "Fd-3m", "share_of_atoms": 0.7, "formation_energy_eV_per_atom": -1.587, "structure_is_from": "the Materials Project"}, {"formula": "In2O3", "space_group": "Ia-3", "share_of_atoms": 0.25, "formation_energy_eV_per_atom": -1.94, "structure_is_from": "the Materials Project"}, {"formula": "O2", "share_of_atoms": 0.05}], "energy_above_that_mixture_meV_per_atom": 76}, "structure": {"cell": {"a": 4.993, "b": 5.043, "c": 5.401, "alpha": 62.63, "beta": 89.74, "gamma": 61.43}, "sites": [["Ni", "1a", 0, 0, 0], ["Ni", "1a", 0.4922, 0.0226, 0.4655], ["In", "1a", 0.2086, 0.5864, 0.6138], ["Ge", "1a", 0.6927, 0.6116, 0.0723], ["O", "1a", 0.0703, 0.1508, 0.253], ["O", "1a", 0.2958, 0.0766, 0.7996], ["O", "1a", 0.425, 0.506, 0.2722], ["O", "1a", 0.6251, 0.5116, 0.7882], ["O", "1a", 0.7895, 0.8068, 0.2593], ["O", "1a", 0.8809, 0.8331, 0.798]], "relaxed_in": "r²SCAN+U (U = 2.4 eV on Ni)", "before_relaxation": {"source": "a calculated one from the Alexandria database", "space_group": "P1", "cell": {"a": 5.076, "b": 5.113, "c": 5.472, "alpha": 62.38, "beta": 89.73, "gamma": 61.24}, "sites": [["Ni", "1a", 0, 0, 0], ["Ni", "1a", 0.4921, 0.0219, 0.4678], ["In", "1a", 0.2087, 0.586, 0.6176], ["Ge", "1a", 0.693, 0.6092, 0.0774], ["O", "1a", 0.0723, 0.1477, 0.2584], ["O", "1a", 0.2961, 0.0764, 0.7992], ["O", "1a", 0.4229, 0.5059, 0.2744], ["O", "1a", 0.6248, 0.5102, 0.792], ["O", "1a", 0.7883, 0.8052, 0.2633], ["O", "1a", 0.8772, 0.8323, 0.7986]]}}, "notes_on_the_results": {"notes": ["Through its 6 O, Ni1 shares a face with 1 In, edges with 3 Ge, and corners with 6 Ni (Ni–O–Ni 127 to 142°) and 3 In. Through its 6 O, Ni2 shares a face with 1 Ge, edges with 3 In, and corners with 6 Ni (Ni–O–Ni 127 to 142°) and 3 Ge. Through its 6 O, In shares a face with 1 Ni, edges with 3 Ni, and corners with 3 Ni and 6 Ge. Through its 6 O, Ge shares a face with 1 Ni, edges with 3 Ni, and corners with 3 Ni and 6 In.", "The formation energy is relative to Ni's fitted energy, tetragonal In, diamond Ge and O₂'s fitted energy.", "Occupations of the d shells' natural orbitals, out of 1 for each spin, with U = 2.4 eV on Ni: Ni1, majority 1.00 × 3, 0.99, 0.66 and minority 1.00 × 2, 0.99, 0.31, 0.23; Ni2, majority 1.00 × 2, 0.99, 0.98 × 2 and minority 1.00, 0.99 × 2, 0.16, 0.14.", "The electrons with a U may settle in several states, and this is the lowest that a search found in this cell."]}, "run_times": {"relaxation_and_ground_state": ["The learned potential PET-OMat, first guess at the structure, which DFT may not use (10 atoms): 8 s on 4 vCPUs (AMD EPYC).", "r²SCAN+U single point, 7 runs: from 14 s (20 atoms, 24 k-points, spin-polarised, light settings) to 28 s (10 atoms, 100 k-points, spin-polarised) on 4 vCPUs (AMD EPYC), summing to 2.5 min.", "r²SCAN+U single point, 23 runs (spin-polarised): from 11 s (10 atoms, 210 k-points, light settings) to 37 s (20 atoms, 192 k-points) on 16 vCPUs (AMD EPYC), summing to 6.2 min.", "r²SCAN+U search for the lowest filling of the orbitals, 3 runs (spin-polarised, light settings): from 21 s (20 atoms, 18 k-points) to 32 s (10 atoms, 3×3×3 k-mesh) on 4 vCPUs (AMD EPYC), summing to 79 s.", "r²SCAN+U relaxation, 5 runs (spin-polarised): from 29 s (10 atoms, 384 k-points, 2 steps) to 57 s (10 atoms, 392 k-points, 8 steps) on 16 vCPUs (AMD EPYC), summing to 3.2 min.", "r²SCAN+U single point with band energies, 2 runs (20 atoms, 192 k-points, spin-polarised): 42 s (bands at 37 k-points) and 2.0 min (bands at 305 k-points) on 16 vCPUs (AMD EPYC).", "Together these used 3.5 vCPU-hours."]}}